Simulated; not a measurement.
{"formula": "GdY3Ni4", "space_group": "Pm", "property": "relaxed structure and formation energy", "method": {"name": "r²SCAN", "program": "dft", "known_error": "On alloys and other crystals with few anions or none in our tests, it missed measured formation enthalpies by 0.05 eV per atom and volumes by 1.5% on average. Its competing phases and elements may have used any of our builds. Put on one zero, their energies agreed within 0.13 meV per atom in nine of ten, but about one magnetic run in fifty ended in another state."}, "notes": ["A learned potential took the relaxation's first steps, and DFT finished it. No distortion of lower symmetry was looked for, except any that an order of spins or orbitals brings, so the crystal may be unstable against one.", "The hull is built from a list of measured and predicted phases of these elements, in the same method. Most of those were relaxed by a learned potential and then loosely by DFT, which in a few left the potential's cell as it was.", "In our tests the cohesive energies of 22 transition metals missed by 0.4 eV per atom on average, and a compound carries its elements' errors in proportion.", "The states at the Fermi level are averaged over about 0.1 eV.", "A label such as Y1 counts that element's sites, in the structure's order.", "Our list of phases has no other structure of this formula, so none was compared.", "r²SCAN can choose the wrong magnetic order in a metal."], "caution": "Some of these results are doubtful; see the notes after them.", "values": {"formation_energy_eV_per_atom": -0.356, "energy_above_hull_meV_per_atom": 3, "cohesive_energy_eV_per_atom": 4.73, "band_gap_eV": 0.0, "states_at_fermi_level_per_eV_per_atom": 0.7, "unenhanced_sommerfeld_coefficient_mJ_per_K2_per_mol_of_atoms": 1.64, "density_g_per_cm3": 6.79, "volume_Å3_per_atom": 20.14, "magnetic_order": "ferromagnetic", "kind_of_order_is_decided_in_this_method": false, "net_moment_μB_per_formula_unit": 7.47, "dimensions_of_bonding": 3, "is_polar": true, "nearest_neighbours_Å": {"Ni–Ni": 2.48, "Gd–Ni": 2.86, "Y–Ni": 2.86}, "neighbours": {"Gd": "7 Ni at 2.86 to 3.00 Å and 6 Y (4 at 3.57 and 2 at 3.61 Å)", "Y1": "7 Ni at 2.87 to 2.99 Å and 6 Y (4 at 3.56 and 2 at 3.60 Å)", "Y2": "7 Ni at 2.87 to 3.00 Å, 4 Gd at 3.57 Å and 2 Y at 3.60 Å", "Y3": "7 Ni at 2.86 to 3.01 Å, 4 Y at 3.56 Å and 2 Gd at 3.61 Å", "Ni1, Ni3 and Ni4": "2 Ni at 2.48 Å (111 to 112° apart), 2 Gd at 2.86 to 3.00 Å and 5 Y at 2.86 to 3.01 Å", "Ni2": "2 Ni at 2.48 Å (111° apart), 6 Y at 2.87 to 2.99 Å and 1 Gd at 2.90 Å"}, "lowest_mixture_of_other_formulas": [{"formula": "YNi", "space_group": "Pnma", "share_of_atoms": 0.75, "formation_energy_eV_per_atom": -0.374, "structure_is_from": "the Materials Project"}, {"formula": "GdNi", "space_group": "Cmcm", "share_of_atoms": 0.25, "formation_energy_eV_per_atom": -0.315, "structure_is_from": "the Materials Project"}], "energy_above_that_mixture_meV_per_atom": 3}, "structure": {"cell": {"a": 5.481, "b": 4.101, "c": 7.167, "beta": 90.11}, "sites": [["Gd", "1a", 0, 0, 0], ["Y", "1a", 0.2362, 0, 0.4994], ["Y", "1b", 0.5, 0.5, 0.8594], ["Y", "1b", 0.7355, 0.5, 0.3611], ["Ni", "1a", 0.4868, 0, 0.1445], ["Ni", "1a", 0.7487, 0, 0.6442], ["Ni", "1b", 0.2498, 0.5, 0.2154], ["Ni", "1b", 0.9869, 0.5, 0.7146]], "relaxed_in": "r²SCAN", "before_relaxation": {"source": "a calculated one from the Open Quantum Materials Database", "space_group": "Pm", "cell": {"a": 5.43, "b": 4.186, "c": 7.064, "beta": 90.01}, "sites": [["Gd", "1a", 0, 0, 0], ["Y", "1a", 0.2399, 0, 0.5], ["Y", "1b", 0.5, 0.5, 0.8593], ["Y", "1b", 0.7398, 0.5, 0.3595], ["Ni", "1a", 0.4945, 0, 0.1417], ["Ni", "1a", 0.7454, 0, 0.6417], ["Ni", "1b", 0.2454, 0.5, 0.2176], ["Ni", "1b", 0.9945, 0.5, 0.7176]]}}, "notes_on_the_results": {"notes": ["The formation energy is relative to ferromagnetic hcp Gd, hcp Y (ferromagnetic in r²SCAN, unlike the real metal; the moments lower that metal by about 40 meV per Y atom) and ferromagnetic fcc Ni.", "The relaxed crystal is itself among the listed phases, one built by analogy with a form of GdDy₃Ni₄.", "The magnetic order is undecided, since the lowest states are too close to rank with confidence."]}, "run_times": {"relaxation_and_ground_state": ["The learned potential PET-OMat, first guess at the structure, which DFT may not use (8 atoms): 10 s on 4 vCPUs (AMD EPYC).", "r²SCAN single point, 5 runs (8 atoms, spin-polarised): from 19 s to 35 s (both of those: 200 k-points, light settings) on 4 vCPUs, summing to 1.9 min.", "r²SCAN single point, 14 runs (spin-polarised): from 7 s (8 atoms, 240 k-points, light settings) to 99 s (8 atoms, 540 k-points) on 16 vCPUs, summing to 6.6 min.", "r²SCAN relaxation (8 atoms, 240 k-points, spin-polarised, 6 steps): 45 s on 16 vCPUs (Intel Xeon).", "r²SCAN single point with band energies (8 atoms, 560 k-points, bands at 388 k-points, spin-polarised): 65 s on 16 vCPUs (Intel Xeon).", "Together these used 2.4 vCPU-hours."]}}